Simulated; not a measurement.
{"title": "The residual resistivity of CuAl (space group C2/m) with Cu on sites of Al, 6.0 for each 100 of all its sites, which is 12% of its Al sites", "composition, at.%": {"Al": 44.0, "Cu": 56.0}, "the perfect crystal": "CuAl (space group C2/m), C2/m (12)", "series": ["The residual resistivity of CuAl (space group C2/m) with Cu on sites of Al", "The residual resistivity of CuAl (space group C2/m) with defects, about 6 for each 100 of all the crystal's sites", "The residual resistivity of aluminides with the other element on sites of Al, about 6 for each 100 of all the crystal's sites"], "method": "The Kubo–Greenwood formula, summed by our own script on the levels and velocities of plane-wave PAW DFT in VASP 6.6.1, in r²SCAN, PBEsol and LDA, all on structures that PBEsol relaxed at 400 eV on 2×2×2 k-points. Each method has one self-consistent run on each cell, on 8 other inequivalent k-points, at 400 eV, with a Gaussian smearing of 0.1 eV and the PBE PAW datasets Al and Cu. The runs have no spin, and no moments were tried. A periodic cell conducts perfectly by itself, so each one's conductivity, as a mean over directions, was summed with an added scattering rate η of 0.1 to 0.5 eV (a Lorentzian's half width), and fitted to 1/(ρ + aη) + cη. The result is the cells' mean ρ, and the extrapolation is our own. The atoms are at rest, so it leaves out phonons, as well as grain boundaries, surfaces, spin–orbit coupling and localisation beyond the cell.", "structures found by": "Three supercells of different shapes each had 100 Al and 100 Cu sites. In each, 12 random Al atoms were replaced by Cu. Each cell was shaken and relaxed on the learned potential PET-MAD, and PBEsol then relaxed its atoms and its cell. The disorder is frozen in, and wasn't annealed. We didn't calculate whether the crystal would hold so much, or would hold it in this form, so a real film may instead have other defects, clusters or a second phase.", "our tests": "We compared about 680 of our results with about 3 defects for each 100 sites, in PBEsol, with the dilute limit by another method and program, which they needn't match exactly. In hosts with ample carriers, about 530 defects with no spin gave a median of 0.99 times that limit, with four fifths between 0.78 and 1.22 times, and all between 0.3 and 2.5. Another 70 weak scatterers, whose limit is under 5 µΩ·cm, gave 0.8 to 2.3 times, and 34 that were run with spin 0.2 to 1.9. In semimetals and other hosts with few carriers, 46 gave 0.1 to 3.3 times. That leaves out the cases that we call unresolved and ten whose guests lay in another place, and no larger amount was compared. The functionals share these errors, so their spread is no bound on them.", "lab check": "This method narrowly passed its lab check on crystals. r²SCAN (or PBEsol, for three with moments) was off by a factor of 1.32 on average, where our limit for passing is 1.35, against the measured residual resistivities of 21 crystals with 2 to 26% of vacancies or solutes. It gave 0.6 to 1.3 times the measured value, but 3.5 times for one nitride whose perfect crystal is unstable. It put in the right order all ten pairs that differ only in amount, and whose measured values differ by over 20%. None had interstitials or exchanged atoms, and none was of NiAl, TiN, Ru, Mo, Rh or Ir.", "results": {"r²SCAN": {"the residual resistivity, in µΩ·cm": 16.1, "the same from each cell alone, µΩ·cm": [16.2, 15.8, 16.3], "the same from η of 0.2 to 0.6 eV, µΩ·cm": 18.0, "the same for the perfect crystal, which should give zero, µΩ·cm": 1.0, "states at the Fermi level, per eV and atom": 0.21, "the perfect crystal's states there": 0.17}, "PBEsol": {"the residual resistivity, in µΩ·cm": 14.5, "the same from each cell alone, µΩ·cm": [14.3, 14.5, 14.7], "the same from η of 0.2 to 0.6 eV, µΩ·cm": 16.5, "the same for the perfect crystal, which should give zero, µΩ·cm": 1.1, "states at the Fermi level, per eV and atom": 0.23, "the perfect crystal's states there": 0.19}, "LDA": {"the residual resistivity, in µΩ·cm": 14.4, "the same from each cell alone, µΩ·cm": [14.1, 14.5, 14.5], "the same from η of 0.2 to 0.6 eV, µΩ·cm": 16.4, "the same for the perfect crystal, which should give zero, µΩ·cm": 1.1, "states at the Fermi level, per eV and atom": 0.22, "the perfect crystal's states there": 0.19}}, "the methods' range, as % of their mean": 11, "the resistivity over the number of defects for each 100 of all the sites, µΩ·cm": {"r²SCAN": 2.7, "PBEsol": 2.4, "LDA": 2.4}, "each element's rough share of the states at the Fermi level within the atoms' spheres, in r²SCAN, %": {"Al": 21, "Cu": 79}, "the relaxed cells, in PBEsol": {"density, g/cm³": 5.87, "the perfect crystal's density, g/cm³": 5.52, "swelling over the perfect crystal with as many sites, % by volume (unsure by 0.5 points or more)": -1.4, "the largest principal strain of any cell against the perfect crystal, at equal volumes, % (unsure by up to 2 points)": 1.3, "rms move of the atoms from their sites, Å": 0.08, "shortest and typical distance from an atom of the first element to the nearest of the second, Å": {"Al–Al": [2.75, 2.85], "Al–Cu": [2.33, 2.44], "Cu–Cu": [2.37, 2.51]}}, "the first cell": {"vectors, Å": [[-1.776, 6.073, 11.018], [3.889, 12.209, -5.523], [-14.076, 2.037, -5.617]], "atoms, Å": [["Al", -7.91, 16.25, 2.68], ["Al", -10.14, 10.26, -8.6], ["Al", -9.52, 10.17, -5.62], ["Al", -4.52, 16.25, 0.09], ["Al", -3.99, 12.2, -2.85], ["Al", -8.01, 12.16, -3.06], ["Al", -0.06, 12.1, -2.56], ["Al", -7.32, 12.19, -0.14], ["Al", -0.79, 12.19, -5.49], ["Al", -7.9, 12.19, 2.66], ["Al", -11.93, 12.06, 2.4], ["Al", -4.0, 12.19, 2.84], ["Al", -9.51, 6.11, -5.62], ["Al", -2.04, 14.29, 2.75], ["Al", -5.8, 14.34, 2.49], ["Al", 1.99, 14.23, 2.93], ["Al", -3.53, 8.14, -5.59], ["Al", 1.44, 14.23, 0.0], ["Al", -4.16, 8.06, -2.73], ["Al", -7.9, 8.03, -2.93], ["Al", -0.04, 8.22, -2.54], ["Al", -2.45, 14.22, 5.54], ["Al", -7.73, 8.11, 2.49], ["Al", -11.96, 8.25, 2.37], ["Al", -3.92, 8.02, 2.95], ["Al", -11.31, 8.11, 5.35], ["Al", -4.64, 8.13, 0.04], ["Al", -2.03, 10.13, -3.05], ["Al", -8.16, 12.23, -8.13], ["Al", -1.44, 10.16, -0.09], ["Al", -10.53, 18.3, -0.06], ["Al", -1.92, 10.15, 2.71], ["Al", -5.84, 10.17, 2.46], ["Al", -12.1, 12.18, -2.66], ["Al", -5.31, 10.15, 5.45], ["Al", 1.45, 10.17, -0.11], ["Al", -4.17, 4.13, -2.7], ["Al", -7.93, 4.23, -3.02], ["Al", -1.83, 10.02, 8.47], ["Al", -7.41, 4.06, -0.11], ["Al", -2.43, 10.15, 5.52], ["Al", -10.03, 14.23, -2.86], ["Al", 0.09, 12.2, 2.52], ["Al", -6.07, 14.2, -2.61], ["Al", 0.66, 12.19, 5.45], ["Al", -6.63, 14.24, -5.58], ["Al", 1.92, 6.09, -2.74], ["Al", -1.99, 6.08, -2.98], ["Al", -9.98, 14.2, 2.87], ["Al", -1.43, 6.09, 0.05], ["Al", -10.52, 14.23, -0.06], ["Al", -4.08, 16.26, -2.79], ["Al", -7.99, 16.29, -3.08], ["Al", -7.41, 16.26, -0.13], ["Al", -4.54, 4.06, 0.15], ["Al", -5.8, 5.91, 2.49], ["Al", -5.29, 6.08, 5.45], ["Al", -12.63, 8.13, -5.46], ["Al", -2.07, 18.22, 2.78], ["Al", -5.75, 18.16, 2.59], ["Al", -2.42, 6.09, 5.5], ["Al", -10.13, 10.09, -2.79], ["Al", 0.15, 7.93, 2.6], ["Al", -6.08, 10.19, -2.57], ["Al", -6.64, 10.18, -5.55], ["Al", -3.72, 7.96, 8.03], ["Al", -9.92, 10.12, 2.9], ["Al", -1.43, 2.03, -0.07], ["Al", -10.63, 10.16, -0.01], ["Al", -2.01, 2.08, 2.77], ["Al", -1.91, 14.33, -3.0], ["Al", -12.12, 4.05, -2.68], ["Al", -1.42, 14.24, -0.08], ["Al", -12.65, 4.06, -5.72], ["Al", -10.16, 6.17, -2.76], ["Al", 0.11, 4.29, 2.54], ["Al", -13.41, 6.1, -0.15], ["Al", -6.64, 6.1, -5.44], ["Al", -14.01, 6.16, 2.68], ["Al", 0.16, 16.4, 2.52], ["Al", -9.96, 6.17, 2.9], ["Al", 0.66, 16.26, 5.54], ["Al", -10.53, 6.1, -0.01], ["Al", -9.95, 2.03, -2.87], ["Al", -10.15, 14.17, -8.63], ["Al", -6.13, 2.06, -2.61], ["Al", -9.53, 14.24, -5.68], ["Al", -8.43, 8.12, 5.4], ["Cu", -3.98, 16.23, 2.85], ["Cu", -11.97, 16.26, -0.12], ["Cu", -9.79, 16.26, 1.21], ["Cu", -4.29, 10.18, -6.81], ["Cu", -11.88, 10.14, -6.9], ["Cu", -2.15, 16.27, 1.24], ["Cu", -8.09, 12.21, -5.6], ["Cu", -5.9, 12.21, -4.31], ["Cu", -2.17, 12.2, -1.32], ["Cu", -9.79, 12.18, -1.36], ["Cu", 1.71, 12.22, -4.24], ["Cu", -4.55, 12.18, -0.17], ["Cu", -11.97, 12.22, -0.12], ["Cu", -9.79, 12.19, 1.21], ["Cu", -6.05, 12.19, 4.16], ["Cu", -11.88, 6.13, -6.89], ["Cu", -2.14, 12.2, 1.24], ["Cu", -5.97, 14.24, -0.08], ["Cu", -3.77, 14.15, 1.15], ["Cu", -0.08, 14.23, 4.18], ["Cu", -7.68, 14.19, 4.14], ["Cu", -10.25, 16.27, -4.34], ["Cu", -7.42, 8.12, -0.1], ["Cu", -8.08, 8.14, -5.57], ["Cu", -5.9, 8.17, -4.33], ["Cu", -2.17, 8.11, -1.33], ["Cu", -9.77, 8.14, -1.31], ["Cu", -0.08, 14.2, 6.76], ["Cu", -11.98, 8.11, -0.13], ["Cu", -9.78, 8.14, 1.22], ["Cu", -6.05, 8.12, 4.17], ["Cu", -13.65, 8.11, 4.13], ["Cu", -2.16, 8.14, 1.26], ["Cu", 1.95, 10.16, -2.77], ["Cu", -2.11, 10.14, -5.58], ["Cu", 0.08, 10.18, -4.26], ["Cu", -10.26, 12.2, -6.9], ["Cu", -3.8, 10.13, -1.35], ["Cu", -8.13, 18.28, 1.19], ["Cu", -5.98, 10.16, -0.06], ["Cu", -3.77, 10.18, 1.2], ["Cu", -0.08, 10.13, 4.23], ["Cu", -7.66, 10.15, 4.13], ["Cu", -10.27, 12.2, -4.32], ["Cu", -9.85, 10.15, 5.43], ["Cu", -7.66, 10.1, 6.69], ["Cu", -2.17, 4.06, -1.33], ["Cu", -9.8, 4.06, -1.39], ["Cu", -0.07, 10.15, 6.77], ["Cu", 0.01, 12.19, -0.03], ["Cu", -11.89, 14.22, -4.35], ["Cu", -8.17, 14.23, -1.38], ["Cu", -1.72, 12.21, 4.18], ["Cu", -4.26, 14.24, -4.28], ["Cu", -3.88, 12.18, 5.46], ["Cu", -1.7, 12.18, 6.78], ["Cu", -10.27, 8.14, -6.89], ["Cu", -3.77, 6.09, -1.26], ["Cu", -8.14, 14.23, 1.2], ["Cu", -3.98, 4.03, 2.88], ["Cu", -11.97, 4.06, -0.11], ["Cu", -9.79, 4.05, 1.21], ["Cu", -2.19, 16.26, -1.31], ["Cu", -9.8, 16.27, -1.4], ["Cu", -2.15, 4.06, 1.28], ["Cu", -1.95, 6.1, 2.77], ["Cu", -12.07, 8.13, -2.7], ["Cu", -5.99, 6.08, -0.07], ["Cu", -3.76, 6.13, 1.24], ["Cu", -0.09, 6.11, 4.29], ["Cu", -7.68, 6.1, 4.13], ["Cu", -10.24, 8.13, -4.32], ["Cu", -1.89, 6.09, 8.41], ["Cu", -3.53, 12.19, -5.53], ["Cu", -9.86, 6.09, 5.46], ["Cu", -7.67, 6.13, 6.68], ["Cu", -0.12, 18.28, 4.23], ["Cu", -5.9, 12.21, -6.87], ["Cu", -14.16, 8.13, 1.17], ["Cu", -13.38, 10.16, -0.06], ["Cu", 0.01, 8.13, 0.01], ["Cu", -11.89, 10.23, -4.36], ["Cu", -8.19, 10.16, -1.37], ["Cu", -1.69, 8.14, 4.21], ["Cu", -4.29, 10.15, -4.26], ["Cu", -13.93, 10.14, 2.65], ["Cu", -3.88, 8.12, 5.49], ["Cu", -1.66, 8.12, 6.72], ["Cu", -12.04, 10.16, 4.14], ["Cu", -3.83, 2.04, -1.35], ["Cu", -8.17, 10.18, 1.17], ["Cu", -5.99, 2.05, -0.04], ["Cu", -3.78, 1.97, 1.2], ["Cu", -10.28, 16.28, -6.93], ["Cu", -3.79, 14.23, -1.37], ["Cu", -10.24, 4.08, -4.29], ["Cu", -6.08, 6.11, -2.64], ["Cu", 0.01, 4.06, -0.01], ["Cu", -11.89, 6.03, -4.36], ["Cu", -8.2, 6.1, -1.33], ["Cu", -1.7, 4.06, 4.2], ["Cu", -4.27, 6.1, -4.29], ["Cu", -3.88, 4.05, 5.47], ["Cu", -1.69, 4.03, 6.73], ["Cu", -8.18, 18.28, -1.41], ["Cu", -1.67, 16.25, 4.22], ["Cu", -8.16, 6.06, 1.22], ["Cu", -1.78, 6.07, 10.98], ["Cu", -11.89, 2.06, -4.31], ["Cu", -4.28, 14.22, -6.84], ["Cu", 2.2, 12.22, -1.31], ["Cu", -6.02, 8.11, 6.81]]}, "run_times": ["relaxations with the learned potential PET-MAD, and not DFT, 4 runs (200 atoms): 27 to 44 s each on 4 vCPUs (AMD EPYC, Intel Xeon).", "PBEsol relaxation, in VASP, 4 runs (200 atoms): 1,139 to 3,864 s each on 32 vCPUs (AMD EPYC).", "r²SCAN single point with optical matrix elements, in VASP, 6 runs (200 atoms): 1,954 to 3,794 s each on 32 vCPUs (AMD EPYC, Intel Xeon).", "PBEsol single point with optical matrix elements, in VASP, 6 runs (200 atoms): 1,235 to 2,271 s each on 32 vCPUs (AMD EPYC, Intel Xeon).", "LDA single point with optical matrix elements, in VASP, 6 runs (200 atoms): 1,729 to 2,471 s each on 32 vCPUs (AMD EPYC)."]}